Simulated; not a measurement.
{"formula": "CaCoNpO6", "space_group": "P-31c", "property": "effective masses", "method": {"name": "r²SCAN+U without spin–orbit coupling or phonons, as the bare bands' conductivity masses, averaged over each edge's carriers at 300 K", "program": "The DFT code and BoltzTraP2 26.3.1"}, "notes": ["A carrier's mass is the harmonic mean over directions.", "The distance to the next band is the least at one k-point, among the states within 0.1 eV of the edge.", "A density-of-states mass gives the effective density of states at 300 K, and can lie under the conductivity mass where a band isn't parabolic.", "Values are capped at 50 mₑ. A heavier mass is only rough, and the interpolation's noise can make it far too light.", "In reality an actinide's 5f bands are much changed by spin–orbit coupling and by correlation, which are left out, so the figures for any edge that is made of them are only a rough guide.", "The remaining notes are on the crystal's structure and ground state.", "In a compound of low-spin Fe, Co or Ni without moments, the gap in r²SCAN+U can be too wide as well as too narrow.", "With spin–orbit coupling a gap in r²SCAN+U is usually too narrow, so it needn't be nearer the real one than the gap without."], "caution": "Some of these results are doubtful; see the notes after them.", "structure": {"cell": {"a": 5.131, "c": 10.154}, "sites": [["Ca", "2b", 0, 0, 0], ["Co", "2c", "1/3", "2/3", 0.25], ["Np", "2d", "2/3", "1/3", 0.25], ["O", "12i", 0.0151, 0.3684, 0.1445]], "relaxed_in": "r²SCAN+U (U = 2.3 eV on Co)", "starting_structure": "a calculated one from the Alexandria database"}, "values": {"electron_mass_mₑ": 45, "electron_masses_by_direction_mₑ": {"in the ab plane": 34, "along c": "over 50"}, "electron_density_of_states_mass_mₑ": 21, "effective_density_of_conduction_states_at_300_K_per_cm3": 2.3e+21, "conduction_bottom_at": "Γ", "distance_to_the_next_conduction_band_eV": 0.0, "hole_mass_mₑ": 3.0, "hole_masses_by_direction_mₑ": {"in the ab plane": 3.1, "along c": 2.9}, "hole_density_of_states_mass_mₑ": 4.6, "effective_density_of_valence_states_at_300_K_per_cm3": 2.4e+20, "valence_top_at": "Γ", "distance_to_the_next_valence_band_eV": 0.0}, "ground_state": {"method": "r²SCAN+U", "program": "dft", "energy_above_hull_meV_per_atom": 83, "magnetic_order": "none"}, "notes_on_the_results": {"notes": ["Electrons, whose edge lies at Γ: 34.2 mₑ in the ab plane and 120 along c, with a harmonic mean of 44.7. Their density-of-states mass, with all bands and valleys, is 20.6 mₑ. At the edge's own wavevector, the next band lies 0.03 eV higher. Among the states within 0.1 eV of the edge, that vertical distance falls to zero.", "Two bands meet at the valence top, to within 5 meV.", "The gap of these bands, 0.83 eV, is well under HSE06's with spin–orbit coupling, 2.21, so their edges may be other states than the real ones, or have other shapes."], "on_the_method": {"known_error": "We have no test on bands as narrow as its electrons' and holes', whose masses depend strongly on the functional and the U, and whose real carriers often hop as small polarons."}}, "run_times": {"this_property": ["r²SCAN+U single point with band energies, 5 runs (18 atoms, 256 k-points): from 10 s (bands at 80 k-points) to 27 s (bands at 320 k-points) on 16 vCPUs (AMD EPYC), summing to 78 s.", "BoltzTraP2, band interpolation and Boltzmann transport (18 atoms, 6 bands, 137 irreducible k-points): 5 s on 4 vCPUs (Intel Xeon).", "Together these used 21 vCPU-minutes."]}}